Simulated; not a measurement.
{"material": "amorphous Si₆₄N₃₆ at 2.550 g/cm³", "nominal_atomic_percent": {"N": 36.0, "Si": 64.0}, "how_its_cells_were_made": "Learned potentials (NEPs) cooled 6 melts of about 100 atoms (starting temperature 2900 to 3500 K) at 5.8 to 24 K/ps, at the stated density. Of several coolings of each, the amorphous one of lowest energy was annealed by the learned potential PET-MAD. The amorphous ones were 6 from NEP89. VASP, in r²SCAN+rVV10 without spin, then relaxed each glass's atoms at 0 K. Springs hindered gas molecules from forming while it was hot. The density is an input. So fast a quench leaves far more dangling bonds than a real film has, and the composition may really crystallise or unmix.", "cells": 6, "density": {"method": "It's an input.", "g_per_cm3": 2.55}, "pressure": {"method": "The static pressure at that density, in r²SCAN+rVV10 by our DFT code.", "known_error": "It was within 1.5 GPa of VASP's in 19 films. It depends on the quench, and isn't a prediction of a deposited film's stress.", "gpa": -2.6}, "thermal_conductivity": {"method": "Calculated by the harmonic theory of Allen and Feldman, in r²SCAN+rVV10 without spin, by our plane-wave PAW DFT code. That relaxed each cell's atoms again at its volume, to 0.003 eV/Å, and found its force constants by perturbation theory, at 500 eV and the k-point (¼, ¼, ¼). They were interpolated to 4×4×4 wavevectors, with the long-ranged forces of the Born charges. Those forces are left out in cells 2, 3, 4, 5 and 6, and the levels there are smeared by 0.05 eV. A mode's diffusivity sums its couplings to the others by the heat flux, and we gave that sum's delta function a Gaussian's standard deviation of 1.3 to 1.4 meV, which is four spacings of the lower half of the modes. The modes have Bose–Einstein statistics, and the structure is frozen at every temperature. Anharmonicity, the long free paths of sound waves, any electrons' heat and a film's interfaces are left out.", "known_error": "It failed its check, and can read far too low. For 17 films of silicon nitride, silicon and carbon at room temperature, it gave a median 0.7 of the measured value, and 0.4 to 1.0 for eight in ten. It told them apart no better than one constant does. Hydrogenated silicon came out at a third of the measured value, and a bulk diamond-like carbon at under a tenth. Three carbon films read 0.8 to 1.5 at room temperature, and 0.4 to 0.9 at 100 K.", "numerical_tests": "In tests on ten networks' cells, more k-points moved the value at 300 K by 1% or less, and the Born charges' forces by up to 3%. Twice the atoms raised silicon's by 11%. VASP's force constants, with our own sum, agreed within about 1% in one cell.", "cautions": ["Some of these results are doubtful; see the notes after them."], "at_300_k_w_per_m_k": 0.912, "its_standard_error_over_the_cells": 0.01, "by_cell_at_300_k_w_per_m_k": {"1": 0.973, "2": 0.899, "3": 0.891, "4": 0.896, "5": 0.895, "6": 0.919}, "thermal_diffusivity_at_300_k_mm2_per_s": 0.5, "by_temperature_w_per_m_k": {"100 K": 0.434, "150 K": 0.633, "200 K": 0.765, "250 K": 0.853, "300 K": 0.912, "400 K": 0.985, "500 K": 1.02, "600 K": 1.05}, "notes_on_the_results": {"cautions": ["In every cell, halving or doubling the Gaussian changes the value at 100 K by 12 to 17%.", "Cell 3: Its response to a field was very uneven, or off by over 10% by the program's estimate, so it was run again without the field.", "Cell 4: Its response to a field was very uneven, or off by over 10% by the program's estimate, so it was run again without the field.", "Cell 5: Its response to a field was very uneven, or off by over 10% by the program's estimate, so it was run again without the field."]}}, "minimum_thermal_conductivity": {"method": "Cahill and Pohl's formula, for comparison, with the speeds of sound from Voigt's averages of VASP's r²SCAN+rVV10 elastic constants. For those a learned potential proposed how the ions follow a strain.", "known_error": "For 17 films, the value at 300 K was a median 0.75 of the measured one, and 0.55 to 1.5 for eight in ten. It told them apart no better than one constant does.", "longitudinal_and_transverse_speeds_km_per_s": [8.6, 5.06], "at_300_k_w_per_m_k": 1.3, "at_high_temperature_w_per_m_k": 1.7}, "thermodynamics": {"method": "Our harmonic sums over the same r²SCAN+rVV10 modes of our DFT code, at constant volume.", "known_error": "They weren't checked against measurements. They leave out anharmonicity, expansion, the glass transition and the configurational entropy.", "heat_capacity_j_per_g_k": {"100 K": 0.222, "150 K": 0.386, "200 K": 0.522, "250 K": 0.63, "300 K": 0.715, "400 K": 0.833, "500 K": 0.906, "600 K": 0.953}, "vibrational_entropy_at_300_k_j_per_k_and_mole_of_atoms": 14.1, "zero_point_energy_mev_per_atom": 88.4}, "vibrations": {"method": "Our sums over the same harmonic r²SCAN+rVV10 modes and Allen–Feldman diffusivities of our DFT code, with the cells pooled. A participation ratio is 1 where all atoms share a mode's energy equally.", "known_error": "They weren't checked against measurements. In four cells of various glasses, VASP's wavenumbers agreed within about 5 cm⁻¹ (root mean square). So small a cell describes the lowest band poorly, and overstates a localised mode's participation ratio.", "columns": ["per cent of the modes", "their mean diffusivity in mm²/s", "per cent of the conductivity at 300 K", "their mean participation ratio at Γ", "per cent of the infrared intensity at Γ, by the Born charges of cell 1"], "by_wavenumber_per_cm": {"0 to 100": [2.1, 1.998, 12.4, 0.13, 0.1], "100 to 200": [13.5, 0.731, 28.5, 0.39, 0.9], "200 to 300": [14.5, 0.626, 24.4, 0.5, 1.1], "300 to 400": [16.5, 0.476, 18.9, 0.47, 3.0], "400 to 500": [15.8, 0.294, 9.8, 0.38, 6.2], "500 to 600": [8.6, 0.203, 3.1, 0.28, 5.8], "600 to 700": [6.1, 0.159, 1.4, 0.21, 4.6], "700 to 800": [5.5, 0.048, 0.3, 0.09, 25.2], "800 to 900": [8.7, 0.093, 0.7, 0.15, 31.9], "900 to 1000": [6.5, 0.122, 0.5, 0.14, 18.2], "1000 to 1100": [2.1, 0.079, 0.1, 0.09, 2.6], "1100 to 1200": [0.4, 0.001, 0.0, 0.02, 0.4]}}, "run_times": ["r²SCAN+rVV10 relaxation, perturbation theory with a field and Allen–Feldman sums in our DFT code, 4 runs (100 atoms): 681 to 844 s each on 16 vCPUs (AMD EPYC).", "r²SCAN+rVV10 relaxation, perturbation theory and Allen–Feldman sums in our DFT code, 5 runs (100 atoms): 568 to 710 s each on 16 vCPUs (AMD EPYC)."]}